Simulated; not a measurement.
{"formula": "ZrNiPt6", "space_group": "C2/m", "property": "Bader charges", "method": {"name": "r²SCAN, with Bader's analysis of the density", "program": "our DFT code", "known_error": "In our tests on over 100 crystals, our DFT code's and VASP's mean charges of an element differed by 0.01 e in the median, and by about 0.3 e at most, in perchlorates, where our DFT code's match a calculation with all the electrons."}, "notes": ["Sites are numbered by element in the order of the structure's list, and are given only where an element's atoms differ by 0.05 e or more.", "A Bader charge is not an oxidation state: in a salt it's usually smaller, and in an alloy it also counts how the atoms share the space.", "Our own script averages the atoms' charges, and gives any maximum of the density on a bond between two like atoms of a non-metal or metalloid to those atoms.", "Electrons between the atoms, as in an electride, count as an atom's unless the density has a maximum there.", "The values leave out spin–orbit coupling.", "The remaining notes are on the crystal's structure and ground state.", "r²SCAN can give a metal moments that are too large, or that the real one lacks, and can choose the wrong order."], "structure": {"cell": {"a": 8.878, "b": 3.935, "c": 7.906, "beta": 116.69}, "sites": [["Zr", "2a", 0, 0, 0], ["Ni", "2c", 0, 0, 0.5], ["Pt", "4i", 0.2441, 0, 0.8632], ["Pt", "4i", 0.2553, 0, 0.3825], ["Pt", "4i", 0.4989, 0, 0.2494]], "relaxed_in": "r²SCAN", "starting_structure": "a calculated one from the Alexandria database"}, "values": {"mean_charges_e": {"Zr": 1.93, "Ni": 0.52, "Pt": -0.41}, "charges_of_unlike_sites_e": {"Pt1": -0.52, "Pt2": -0.31, "Pt3": -0.4}, "mean_basin_volumes_Å3": {"Zr": 11.2, "Ni": 10.5, "Pt": 16.9}}, "ground_state": {"method": "r²SCAN", "program": "our DFT code", "energy_above_hull_meV_per_atom": 87, "magnetic_order": "ferromagnetic"}, "run_times": {"this_property": ["Our DFT code, r²SCAN single point with Bader charges (8 atoms, 800 k-points, spin-polarised): 61 s on 16 vCPUs (AMD EPYC)."]}}